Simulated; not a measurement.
{"formula": "K3TaI2Cl6", "space_group": "C2/m", "property": "relaxed structure and formation energy", "method": {"name": "r²SCAN+rVV10", "program": "dft"}, "notes": ["A learned potential took the relaxation's first steps, and DFT finished it. No distortion of lower symmetry was looked for, except any that an order of spins or orbitals brings, so the crystal may be unstable against one.", "The values with spin–orbit coupling rest on a further run, with no atom moved. All the others leave it out.", "The hull is built from a list of measured and predicted phases of these elements, in the same method. Most of those were relaxed by a learned potential and then loosely by DFT, which in a few left the potential's cell as it was.", "In our tests the cohesive energies of 22 transition metals missed by 0.4 eV per atom on average, and a compound carries its elements' errors in proportion.", "A label such as K1 counts that element's sites, in the structure's order.", "The formation energy is relative to bcc K, bcc Ta, solid I₂ and Cl₂ molecules.", "Our list of phases has no other structure of this formula, so none was compared.", "The gap of a halide in r²SCAN+rVV10 is typically 25 to 35% too narrow, by our tests.", "With spin–orbit coupling a gap in r²SCAN+rVV10 is usually too narrow, so it needn't be nearer the real one than the gap without."], "structure": {"cell": {"a": 16.877, "b": 8.636, "c": 5.598, "beta": 89.61}, "sites": [["K", "2a", 0, 0, 0], ["K", "4f", 0.25, 0.25, 0.5], ["Ta", "2d", 0, 0.5, 0.5], ["I", "4i", 0.1968, 0, 0.0549], ["Cl", "4i", 0.3887, 0, 0.7519], ["Cl", "8j", 0.0617, 0.3055, 0.7311]], "relaxed_in": "r²SCAN+rVV10", "before_relaxation": {"source": "a calculated one from the Alexandria database", "space_group": "C2/m", "cell": {"a": 17.314, "b": 8.97, "c": 5.803, "beta": 90.25}, "sites": [["K", "2a", 0, 0, 0], ["K", "4f", 0.25, 0.25, 0.5], ["Ta", "2d", 0, 0.5, 0.5], ["I", "4i", 0.1953, 0, 0.0689], ["Cl", "4i", 0.3891, 0, 0.7356], ["Cl", "8j", 0.0584, 0.3115, 0.7303]]}}, "values": {"formation_energy_eV_per_atom": -1.748, "energy_above_hull_meV_per_atom": 60, "cohesive_energy_eV_per_atom": 3.57, "band_gap_eV": 1.46, "gap_is_direct": true, "least_direct_gap_eV": 1.46, "density_g_per_cm3": 3.11, "volume_Å3_per_atom": 34.0, "magnetic_order": "none", "formation_energy_with_spin_orbit_eV_per_atom": -1.742, "band_gap_with_spin_orbit_eV": 1.19, "least_direct_gap_with_spin_orbit_eV": 1.19, "dimensions_of_bonding": 3, "is_polar": false, "nearest_neighbours_Å": {"Ta–Cl": 2.34, "K–Cl": 3.21, "K–I": 3.34}, "neighbours": {"K1": "4 Cl at 3.21 Å and 2 I at 3.34 Å", "K2": "4 I (2 at 3.42 and 2 at 3.88 Å) and 4 Cl (2 at 3.46 and 2 at 3.49 Å) [KI₄Cl₄ hexagonal bipyramid]", "Ta": "6 Cl (2 at 2.34 and 4 at 2.37 Å) [TaCl₆ octahedron]", "I": "5 K (1 at 3.34, 2 at 3.42 and 2 at 3.88 Å)", "Cl1": "1 Ta at 2.34 Å and 2 K at 3.49 Å", "Cl2": "1 Ta at 2.37 Å and 2 K at 3.21 and 3.46 Å"}, "lowest_mixture_of_other_formulas": [{"formula": "KTaCl6", "space_group": "C2/c", "share_of_atoms": 0.667, "formation_energy_eV_per_atom": -1.865, "structure_is_from": "the Materials Project"}, {"formula": "KI", "space_group": "Fm-3m", "share_of_atoms": 0.333, "formation_energy_eV_per_atom": -1.693, "structure_is_from": "the Materials Project"}], "energy_above_that_mixture_meV_per_atom": 60}, "notes_on_the_results": {"notes": ["No moments survive from a start with parallel spins.", "The band gap is direct, at Γ."], "on_the_method": {"known_error": "On compounds with a large volume per atom in our tests, it missed measured formation enthalpies by 0.06 eV per atom and volumes by 1.7% on average. Its competing phases and elements may have used any of our builds. Put on one zero, their energies agreed within 0.13 meV per atom in nine of ten, but about one magnetic run in fifty ended in another state."}}, "run_times": {"relaxation_and_ground_state": ["The learned potential PET-MAD, first guess at the structure, which DFT may not use (12 atoms): 15 s on 4 vCPUs (Intel Xeon).", "r²SCAN+rVV10 single point, 2 runs (12 atoms): 10 s (18 k-points) and 27 s (24 k-points, spin-polarised) on 4 vCPUs (Intel Xeon).", "r²SCAN+rVV10 single point (12 atoms, 120 k-points): 10 s on 16 vCPUs (Intel Xeon).", "r²SCAN+rVV10 relaxation (12 atoms, 24 k-points, 7 steps): 14 s on 16 vCPUs (Intel Xeon).", "r²SCAN+rVV10 single point with band energies (12 atoms, 24 k-points, bands at 67 k-points): 5 s on 16 vCPUs (AMD EPYC).", "r²SCAN+rVV10 single point with band energies (12 atoms, 24 k-points, bands at 5 k-points): 14 s on 4 vCPUs (Intel Xeon).", "r²SCAN+rVV10+SOC single point with band energies, 2 runs (12 atoms, 18 k-points): 6 s (with a search for the band edges over many further k-points) and 14 s (bands at 11 k-points) on 16 vCPUs.", "Together these used 17 vCPU-minutes."]}}